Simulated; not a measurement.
{"formula": "HoIrSi3", "space_group": "I4mm", "property": "optical response and colour of a metal", "method": {"name": "r²SCAN", "program": "our DFT code", "known_error": "In our tests on 21 metals, its reflectance near 633 nm missed the measured one by 4 percentage points in the median, but by 19 to 28 in copper, TiN and AuAl₂, and in an earlier test by 38 in VN."}, "notes": ["The spectrum is that of independent particles, without local fields or spin–orbit coupling. The free electrons' damping isn't calculated, but taken as 0.1 eV. The transitions between bands are smeared by 0.1 eV, and their lifetimes, which would smooth peaks and dips, are left out.", "A reflectance is a flat surface's at normal incidence, and the colour is that of its mirror reflection in daylight. They and ε are means over polarisations. The film is free-standing and has that mean ε, and the sunlight is AM1.5G. The sphere is far smaller than the wavelength, and a value for a range is a mean over photon energy.", "The 4f electrons of Ho are held in the core, so every transition from or to them is missing.", "The lowest plasmon is taken as the first energy at which ε₁ rises through zero with an ε₂ under 2, or under 5 if that zero is sharp. The strongest peak of energy loss can lie far higher. Over 8 eV ε₁ often grazes zero, so the plasmon can be many eV wide, and another zero could have counted. Its energy hasn't been tested against measurement.", "The remaining notes are on the crystal's structure and ground state.", "Ho is calculated as trivalent, with its 4f electrons held in the core, so their moment and levels are left out. Its PAW file is pslibrary's, regenerated with an added f projector that was set by agreement with VASP.", "The ground state's values with spin–orbit coupling are our DFT code's without it, plus the changes that VASP finds in r²SCAN, since our DFT code can't add it with our PAW files that hold 4f electrons in the core."], "structure": {"cell": {"a": 4.156, "c": 9.771}, "sites": [["Ho", "2a", 0, 0, 0], ["Ir", "2a", 0, 0, 0.3451], ["Si", "2a", 0, 0, 0.5821], ["Si", "4b", 0, 0.5, 0.232]], "relaxed_in": "r²SCAN", "starting_structure": "a calculated one from the Materials Project"}, "values": {"unscreened_plasma_energy_of_free_electrons_eV": 4.25, "least_unscreened_plasma_energy_over_polarisations_eV": 4.2, "polarisation_of_plasmon_and_onset": "none, as they are those of the mean ε", "lowest_plasmon_eV": 18.98, "interband_onset_eV": null, "reflectance_percent": {"450 nm": 54, "550 nm": 53, "633 nm": 56, "650 nm": 56}, "permittivity_at_633_nm": {"ε1": 0.58, "ε2": 26}, "interband_ε2": {"0.5 eV": 26, "0.75 eV": 26, "1 eV": 35, "1.25 eV": 24, "1.5 eV": 24, "2 eV": 24, "3 eV": 18, "5 eV": 8.1}, "colour_CIELAB": {"L*": 78, "a*": 2, "b*": 0, "C*": 2}, "sunlight_absorbed_by_an_opaque_piece_percent": 44, "daylight_through_a_10_nm_film_percent": 21, "width_of_hyperbolic_range_eV": 0.0, "absorption_of_a_small_sphere_in_water_um2_per_um3": {"400 to 700 nm": 11, "700 to 1350 nm": 4.7}, "mean_interband_ε2_from_800_to_2500_nm": 27}, "ground_state": {"method": "r²SCAN", "program": "our DFT code", "energy_above_hull_meV_per_atom": 15, "magnetic_order_without_4f_moments": "none"}, "notes_on_the_results": {"notes": ["The free electrons' plasma energy is 4.25 eV (4.3 across c and 4.2 along c). The mean ε₁ first rises through zero at 0.69 eV, but with an ε₂ of 29 that is too damped to count as a plasmon. The lowest zero that is sharp, or has little loss, is the plasmon at 18.98 eV.", "Up to 8 eV, the mean ε₂ of the transitions between bands has local peaks of 36 at 1.0 eV, 33 at 1.7 eV and 10 at 5.6 eV. It is already over 1 at 0.3 eV, the lowest energy that is looked at, so no onset is given. A clear window, in which it stays under 1 just above the plasmon, is looked for only where the plasmon lies under 5 eV.", "At 633 nm, by axis, ε is −3.6 + 32i across c and 8.9 + 13i along c. Depending on the polarisation, it reflects 63% across c and 41% along c, a contrast of 21 points by the unrounded values.", "The absorption of a small sphere of it in water has no strong, clear peak between 0.5 and 5 eV, but rises to 61 μm² per μm³ by 5 eV. The sphere's plasmon needs ε₁ near −3.5 and a small ε₂.", "From 2.59 eV to 4.01 eV, ε₁ is negative for one polarisation and positive for another, and that is the widest of several such stretches. But to count as hyperbolic it has to be larger in size than ε₂ in both, and no such range is 0.05 eV wide. Within that stretch it comes nearest at 3.04 eV, where ε is −3.9 + 17i across c and 6.2 + 18i along c."]}, "run_times": {"this_property": ["Our DFT code, r²SCAN single point with independent-particle optics (5 atoms, 864 k-points, 36 empty bands): 2.6 min on 4 vCPUs (AMD EPYC)."]}}